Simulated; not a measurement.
{"formula": "NaPbI3", "space_group": "R3c", "property": "Bader charges", "method": {"name": "r²SCAN+rVV10, with Bader's analysis of the density", "program": "our DFT code", "known_error": "In our tests on over 100 crystals, our DFT code's and VASP's mean charges of an element differed by 0.01 e in the median, and by about 0.3 e at most, in perchlorates, where our DFT code's match a calculation with all the electrons."}, "notes": ["A Bader charge is not an oxidation state: in a salt it's usually smaller, and in an alloy it also counts how the atoms share the space.", "Our own script averages the atoms' charges, and gives any maximum of the density on a bond between two like atoms of a non-metal or metalloid to those atoms.", "The values leave out spin–orbit coupling.", "The remaining notes are on the crystal's structure and ground state.", "Without spin–orbit coupling, the gap in r²SCAN+rVV10 of a halide of Tl or Pb is typically about 10% too narrow.", "With spin–orbit coupling a gap in r²SCAN+rVV10 is usually too narrow, so it needn't be nearer the real one than the gap without."], "values": {"mean_charges_e": {"Na": 0.86, "Pb": 1.03, "I": -0.63}, "mean_basin_volumes_Å3": {"Na": 10.1, "Pb": 27.1, "I": 53.4}}, "structure": {"cell": {"a": 7.953, "c": 21.935}, "sites": [["Na", "6a", 0, 0, 0], ["Pb", "6a", 0, 0, 0.1858], ["I", "18b", 0.0096, 0.3203, 0.0918]], "relaxed_in": "r²SCAN+rVV10", "starting_structure": "a calculated one, made by putting other elements into a structure from the Materials Project or the Crystallography Open Database and relaxing it with the learned potential PET-OMat"}, "ground_state": {"method": "r²SCAN+rVV10", "program": "our DFT code", "energy_above_hull_meV_per_atom": 29, "magnetic_order": "none"}, "run_times": {"this_property": ["Our DFT code, r²SCAN+rVV10 single point with Bader charges (10 atoms, 100 k-points): 69 s on 4 vCPUs (Intel Xeon)."]}}